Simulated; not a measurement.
{"formula": "Cu3VS4", "space_group": "P-43m", "property": "the electronic and static permittivities, Born charges and optical vibrations at Γ", "method": {"name": "the dielectric response, starting from the crystal as relaxed in HSE06+D3", "program": "our DFT code", "run_in": "HSE06+D3", "as_run": ["Our DFT code calculated the response to a field and the vibrations at Γ by perturbation theory in HSE06+D3, for the relaxed crystal. The force constants come from a coarser k-mesh than usual, and are corrected by the change that r²SCAN shows between the two."], "by_quantity": ["birefringence: HSE06+D3, of the electrons alone, at long wavelengths; in size", "refractive index: HSE06+D3, of the electrons alone, at long wavelengths"], "in_general": "Perturbation theory gives the electronic permittivity and, except in most magnets, the Born charges. Where it can't take the ground state's functional, another stands in. Harmonic vibrations give the ions' part. Against measurements, r²SCAN's electronic permittivity was typically 5% off (HSE06's 2%), at worst 31% high or 66% low, and the top frequency 3%. Across 120 crystals, r²SCAN's static permittivity was typically 4% off below 20, and 21% above. Our DFT code gives the electrons' response and force constants. A repeat uses VASP. Our own scripts take slopes where runs give only forces or Berry phases, impose symmetry and sum rules, find the modes, and apply Gonze and Lee's formulas."}, "notes": ["Our DFT code calculated the response to a field and the vibrations at Γ by perturbation theory in HSE06+D3, for the relaxed crystal. The force constants come from a coarser k-mesh than usual, and are corrected by the change that r²SCAN shows between the two."], "structure": {"cell": {"a": 5.315}, "sites": [["Cu", "3c", 0, 0.5, 0.5], ["V", "1b", 0.5, 0.5, 0.5], ["S", "4e", 0.2626, 0.2626, 0.2626]], "relaxed_in": "HSE06+D3", "starting_structure": "a measured one from the Crystallography Open Database"}, "values": {"electronic_permittivity": 6.08, "static_permittivity": 6.5, "refractive_index": 2.465, "birefringence": 0, "lowest_optical_vibration_at_Γ_in_cm⁻¹": 86, "highest_vibration_at_Γ_without_the_longitudinal_shift_in_cm⁻¹": 467, "highest_vibration_at_Γ_with_the_longitudinal_shift_in_cm⁻¹": 478}, "notes_on_the_results": {"notes": ["Electronic permittivity ε∞, with the ions held: 6.08. Well below the gap and above the vibrations, the mean gives a refractive index of 2.465.", "Born charges in e, as means over directions: Cu +0.09 (principal values −0.26, +0.27 and +0.27), V +1.93, S −0.55 (principal values −1.84, +0.10 and +0.10).", "Static permittivity, with the ions free and the cell held: 6.47. Of the 0.39 that the ions add to the mean, 0.30 comes from the vibration at 467 cm⁻¹ (kinetic energy 52% V and 45% S), 0.05 from that at 223 cm⁻¹ (38% Cu, 37% S and 25% V) and 0.04 from that at 316 cm⁻¹ (82% S and 17% Cu). The polar vibrations' mean frequency, weighted by what each adds and taken over inverse squares, is 374 cm⁻¹.", "Optical vibrations at Γ, without the longitudinal shift, in cm⁻¹: 86 (×3), 169* (×3), 223* (×3), 299 (×3), 316* (×3), 330 (×2), 409, 467* (×3). Those marked * are infrared-active. The lowest one's kinetic energy is 82% Cu and 18% S, and the highest one's 52% V and 45% S. With the field that a long polar wave brings, the highest frequency in any direction is 478 cm⁻¹."]}, "run_times": {"this_calculation": ["Our DFT code, HSE06+D3 DFPT Γ-point phonons with their ground state (8 atoms, 54 k-points): 2.7 min on 16 vCPUs (AMD EPYC).", "Our DFT code, r²SCAN DFPT Γ-point phonons with their ground state (8 atoms, 54 k-points): 50 s on 4 vCPUs (AMD EPYC).", "Our DFT code, r²SCAN DFPT Γ-point phonons with their ground state (8 atoms, 5×5×5 k-mesh): 36 s on 16 vCPUs (AMD EPYC).", "Our DFT code, HSE06 single point (8 atoms, 32 k-points): 31 s on 16 vCPUs (Intel Xeon).", "Our DFT code, HSE06 DFPT permittivity and Born charges with their ground state (8 atoms, 32 k-points, 32-point k-mesh for the field's response in a reduced basis, 6×6×6 k-mesh for the sum of the electric susceptibility, 3×3×3 k-mesh for the exact exchange in that response): 3.3 min on 16 vCPUs (AMD EPYC).", "Together these used 2.0 vCPU-hours."]}}